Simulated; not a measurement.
{"formula": "Ba2MnCl6", "space_group": "P2_1/c", "property": "band gap", "method": {"name": "HSE06, without phonons or spin–orbit coupling", "program": "dft"}, "notes": ["Excitations within a partly filled d shell can absorb light far below this gap.", "Coordinates of k are in the reciprocal axes of the conventional cell.", "The remaining notes are on the crystal's structure and ground state.", "r²SCAN+U+rVV10 can choose the wrong magnetic order, or give one to a crystal that really has none."], "structure": {"cell": {"a": 6.53, "b": 7.963, "c": 11.389, "beta": 122.87}, "sites": [["Ba", "4e", 0.2865, 0.1037, 0.7406], ["Mn", "2a", 0, 0, 0], ["Cl", "4e", 0.1653, 0.0219, 0.2548], ["Cl", "4e", 0.207, 0.7087, 0.0494], ["Cl", "4e", 0.3698, 0.1629, 0.0448]], "relaxed_in": "r²SCAN+U+rVV10 (U = 1.7 eV on Mn)", "starting_structure": "a calculated one from the Alexandria database"}, "values": {"band_gap_eV": 5.17, "gap_type": "indirect, but nearly direct", "valence_top_at": "zone-boundary point k = (0, 0.5, 0.5)", "conduction_bottom_at": "zone-boundary point k = (0.5, 0, 0)", "least_direct_gap_eV": 5.18, "least_direct_gap_at": "zone-boundary point k = (0.5, 0, 0)", "sizes_of_the_largest_moments_within_atomic_spheres_μB": {"Mn": 4.46}}, "ground_state": {"method": "r²SCAN+U+rVV10", "program": "dft", "energy_above_hull_meV_per_atom": 4, "band_gap_eV": 4.35, "magnetic_order": "antiferromagnetic"}, "notes_on_the_results": {"on_the_method": {"known_error": "We have no test on such salts of divalent manganese, and in our tests on ten ionic halides without moments, to which it gave 4 to 6 eV, HSE06 was 1.1 to 2.6 eV narrower than the measured band gap."}}, "run_times": {"this_property": ["HSE06 single point with band energies (18 atoms, 12 k-points, bands at 8 k-points, spin-polarised): 62 s on 16 vCPUs (Intel Xeon)."]}}